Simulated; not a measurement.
{"formula": "Cu2GeS3", "space_group": "Cc", "property": "relaxed structure and ground state", "method": {"name": "SCAN", "program": "VASP 6.6.1", "in_general": "The crystal is relaxed with density functional theory in VASP, a plane-wave PAW code, using SCAN, a meta-GGA functional, with spin. DFT starts from a learned potential's guess (PET-MAD or PET-OMat) where that lies near the starting structure, and from the starting structure too where the guess goes far. A few collinear magnetic orders are tried wherever a moment survives, and the relaxation keeps the starting symmetry unless such an order lowers it. All this is at 0 K, for perfectly ordered crystals, without zero-point energy, spin–orbit coupling, a Hubbard U or long-range dispersion forces. VASP gives the energies, forces and stresses, and our own optimiser moves the atoms and the cell, with the stress corrected for the finite cutoff."}, "structure": {"cell": {"a": 6.414, "b": 11.183, "c": 6.444, "beta": 109.11}, "sites": [["Cu", "4a", 0, 0.084, 0], ["Cu", "4a", 0.0056, 0.2525, 0.5005], ["Ge", "4a", 0.02, 0.412, 0.0191], ["S", "4a", 0.3786, 0.0831, 0.1317], ["S", "4a", 0.3814, 0.2488, 0.6282], ["S", "4a", 0.3863, 0.4151, 0.1256]], "relaxed_in": "SCAN", "starting_structure": "a calculated one from the Materials Project", "before_relaxation": {"space_group": "Cc", "cell": {"a": 6.418, "b": 11.203, "c": 6.44, "beta": 109.07}, "sites": [["Cu", "4a", 0, 0.085, 0], ["Cu", "4a", 0.0053, 0.2519, 0.5002], ["Ge", "4a", 0.0206, 0.4126, 0.0192], ["S", "4a", 0.3801, 0.0823, 0.1335], ["S", "4a", 0.3818, 0.2471, 0.6272], ["S", "4a", 0.3846, 0.4156, 0.1247]]}}, "values": {"volume_Å3_per_atom": 18.2, "density_g_per_cm3": 4.5, "formation_energy_eV_per_atom": -0.397, "band_gap_eV": 0.29, "least_direct_gap_eV": 0.29, "magnetic_order": "none"}, "notes_on_the_results": {"notes": ["Relaxed Cu₂GeS₃: space group Cc, 12 atoms in the primitive cell, 18.20 Å³ per atom, 4.50 g/cm³", "Neighbours: Cu1 has 4 S (2 at 2.27, 1 at 2.28 and 1 at 2.30 Å) [CuS₄ tetrahedron]. Cu2 has 4 S (2 at 2.27 and 2 at 2.28 Å) [CuS₄ tetrahedron]. Ge has 4 S (2 at 2.22, 1 at 2.33 and 1 at 2.36 Å) [GeS₄ tetrahedron, angles 105 to 114°]. S1 has 2 Cu at 2.28 and 2.30 Å and 2 Ge at 2.33 and 2.36 Å. S2 has 1 Ge at 2.22 Å and 3 Cu (2 at 2.27 and 1 at 2.28 Å). S3 has 1 Ge at 2.22 Å and 3 Cu (2 at 2.27 and 1 at 2.28 Å). The shortest Cu–Ge distance is 3.58 Å, Cu–Cu 3.66 Å and Ge–Ge 3.78 Å.", "Formation energy: −0.397 eV per atom, from fcc Cu (space group Fm-3m), Ge (space group Fd-3m) and orthorhombic S₈ (space group Fddd).", "Magnetism: no moments survive from a start with parallel spins.", "Band gap (SCAN): 0.29 eV, direct, at Γ."]}, "run_times": {"this_calculation": ["VASP, SCAN single point (12 atoms, 3×3×3 k-mesh, spin-polarised, light settings): 5.3 min on 4 vCPUs (AMD EPYC).", "VASP, SCAN single point, 2 runs (12 atoms): 3.9 min (96 k-points) and 4.7 min (128 k-points) on 16 vCPUs (AMD EPYC).", "The learned potential PET-OMat, finite-difference Hessian to precondition DFT's relaxation (12 atoms): 7 s on 4 vCPUs (AMD EPYC).", "VASP, SCAN relaxation (12 atoms, 45 k-points, 4 steps): 9.4 min on 16 vCPUs (AMD EPYC).", "VASP, SCAN single point with band energies (12 atoms, 96 k-points, bands at 213 k-points): 13 min on 16 vCPUs (AMD EPYC).", "Together these used 8.7 vCPU-hours."]}}